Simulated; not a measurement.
{"step": "H2O2* → 2 OH*", "covered_by": "Cl*, 6 in the cell, or 6.0 a nm²", "face": "Rh(111)", "about": "Part of a network of reactions for the thermal atomic layer deposition of Rh on itself. The slab was cut from the crystal at rev-vdW-DF2's lattice (a = 3.811 Å), and is 6.6 Å thick, with its lowest 50% of atoms held. In rev-vdW-DF2's tests of this slab with Cl, CO and an adatom, a finer k-mesh than the energies' moved an energy of adsorption by up to 0.01 eV (0.6%), a wider cell (where the site was the same) by 0.04 eV (2.1%), and more held layers by 0.06 eV (3.0%), where the percentages are of those energies' mean size. The clean slab has no moment in rev-vdW-DF2, but r²SCAN+rVV10 has a magnetic state that is 3 meV an atom lower, which isn't used.", "method": "Plane-wave PAW DFT in our DFT code. rev-vdW-DF2 made the structures and vibrations, from starts that learned potentials proposed, and r²SCAN+rVV10, optB88-vdW and RPBE are single points on those structures. optB88-vdW is close kin to rev-vdW-DF2, so their agreement shows little. RPBE has no dispersion, so it binds large fragments too weakly, to the slab and to each other. A star marks what is adsorbed. Energies are electronic, with no zero-point energy unless they say so. PET-MAD ran with D3 dispersion. The slab is Rh64, with its lowest 32 atoms held, in a cell of 1.01 nm² by 22.5 Å, with a dipole correction. Its k-mesh is 2×2 shifted for structures and 3×3 shifted for energies, which are extrapolated from a Gaussian smearing of 0.2 eV. Each energy had a search for lower electronic states. rev-vdW-DF2's also tested for a magnet, and the other methods have spin only where it found one. In a bond or a structure the slab's atoms are marked (s) and the layer's (l), and z is from the slab's highest atom under the layer alone. Atoms count as bonded within 1.22 times the sum of their covalent radii plus 0.1 Å, and hollows of different stacking aren't told apart. Wavenumbers are with the slab held still, so by the reduced mass the stretch of a bond to one of its atoms is too low, by up to about half where that atom is much the lighter. The layer is held still too, so the stretch of a heavy atom's bond to one of its light atoms can be several times too low. The layer's copies are spectators, and whatever the equation names is added to them. Every structure has that same count, which stay whole on the slab but are arranged anew, and its energy is taken against the layer alone, as its own search arranged it, which needn't be the lowest way. What is added can squeeze the spectators into the rest of a small cell, which can cost more than on a wide face at this coverage. Only a metal atom that is added, bare or in a complex, may bond to spectators, and not if one of its ligands is their like. Any other bond to one counts as another species, and so as another step. Whether such a layer would form, or last at a process's temperature, isn't tested here. Each reactant and product is at its lowest found, in a cell of its own with the whole layer.", "the_layer_alone_in_rev-vdW-DF2": {"copies_by_their_bonds": {"Cl to 3 Rh": 4, "Cl to 2 Rh": 2}}, "search": "The learned potential PET-MAD began 18 scans and 40 guesses with the bonds half made, tried tops in 64 further arrangements of the spectators, and refined the lowest. DFT tried 3 of its lowest paths, and a lower one may exist. Moves between sites, of the spectators too, are taken to be faster than the step.", "known_errors": ["Against 15 barriers of small molecules on Ru, Rh, Ir and NiAl, derived from measurements (three are those of functionals that match molecular beams, one of them RPBE), the mean absolute error was 0.41 eV (46% of the mean size) in rev-vdW-DF2, 0.50 (55%) in r²SCAN+rVV10, 0.35 (39%) in optB88-vdW and 0.16 (18%) in RPBE. On average rev-vdW-DF2 put the 7 from the gas 0.56 eV (77%) too low, the 5 splittings on the surface 0.29 eV (31%) too low and the 3 recombinations 0.28 eV (22%) too high. In rev-vdW-DF2, 29 differences between them of over 0.2 eV (0.87 on average) were 58% off, and 86% had the right sign. So rev-vdW-DF2 missed our pass mark (0.2 eV and 25%, with differences under 50% off and 85% right in sign). RPBE met it. Trends between faces are barely tested. No measured case had a halogen, a precursor or a large ligand, or was on Mo or a silicide.", "That check is of clean faces. Among spectators only two values were checked, water's binding among O on Ru and CO's barrier to burning among O on Rh (with 0.44 of a layer, against the measured 0.5), and the mean absolute error was 0.18 eV (20% of the mean size) in rev-vdW-DF2, 0.33 (37%) in r²SCAN+rVV10, 0.18 (21%) in optB88-vdW and 0.27 (30%) in RPBE. These are too few for a pass.", "A lower arrangement may exist. A fragment that is no step's reactant has seldom had such a start.", "Of 161 random states and tops on covered faces, a search twice as long from another seed found one lower by over 0.1 eV for 29 (18%), by 1.12 eV at most, and only a higher one for 25. It found one for 1 of the 2 that had none.", "In 14 random cases with no spin in the narrower cells, VASP's r²SCAN+rVV10 gave the saddles' heights over their two ends within 0.008 eV of this program's on average (1.0% of their mean size), and 0.04 eV at worst."], "outcome": "The top is a saddle that was converged on DFT's forces, with a negative curvature along its mode. DFT relaxations from its two sides gave the structures before and after it. Those could stop at 0.05 eV/Å, so either may be a shelf and no true minimum. The saddle's mode hardly changes the reacting O–O distance, so it's mainly another motion, such as a turn, a slide or an approach to the slab.", "top_above_the_reactants_eV": {"covered": {"rev-vdW-DF2": 0.09, "r²SCAN+rVV10": 0.09, "optB88-vdW": 0.08, "RPBE": 0.15, "range": "0.07 eV, 68% of their mean size (0.01 eV without RPBE)"}, "clean": {"rev-vdW-DF2": 0.04, "r²SCAN+rVV10": 0.04, "optB88-vdW": 0.03, "RPBE": 0.1}}, "top_above_the_free_molecule_eV": {"covered": {"rev-vdW-DF2": -0.56, "r²SCAN+rVV10": -0.75, "optB88-vdW": -0.66, "RPBE": 0.14, "range": "0.89 eV, 169% of their mean size (0.19 eV without RPBE)", "signs": "differ, but only by RPBE's"}, "clean": {"rev-vdW-DF2": -0.6, "r²SCAN+rVV10": -0.75, "optB88-vdW": -0.62, "RPBE": 0.03}}, "top_above_the_products_eV": {"covered": {"rev-vdW-DF2": 2.21, "r²SCAN+rVV10": 2.36, "optB88-vdW": 2.26, "RPBE": 2.08, "range": "0.28 eV, 13% of their mean size (0.15 eV without RPBE)"}, "clean": {"rev-vdW-DF2": 2.88, "r²SCAN+rVV10": 3.24, "optB88-vdW": 2.87, "RPBE": 2.46}}, "reaction_energy_eV": {"covered": {"rev-vdW-DF2": -2.13, "r²SCAN+rVV10": -2.27, "optB88-vdW": -2.18, "RPBE": -1.92, "range": "0.35 eV, 16% of their mean size (0.14 eV without RPBE)", "signs": "agree"}, "clean": {"rev-vdW-DF2": -2.84, "r²SCAN+rVV10": -3.21, "optB88-vdW": -2.83, "RPBE": -2.35}}, "rise_of_the_top_from_the_clean_face_eV": {"rev-vdW-DF2": 0.03, "r²SCAN+rVV10": 0.0, "optB88-vdW": -0.04, "RPBE": 0.11, "range": "0.15 eV, of values near zero (0.07 eV without RPBE)", "signs": "differ, but only by RPBE's"}, "rates": {"about": "By transition-state theory, at kT/h over the highest in free energy of the top and the two sides, with no tunnelling, diffusion or count of equivalent paths. Where two fragments meet, a constant is per site, and is to be multiplied by both coverages. The adsorbate's atoms vibrate harmonically on a rigid slab, with imaginary modes and those under 50 cm⁻¹ raised to that, which understates the entropy of what is loosely bound. They leave out the layer's own vibrations and the entropy of its arrangements.", "°C": [200, 300, 400], "forward": {"rev-vdW-DF2_zero_point_change_to_the_top_eV": 0.02, "rev-vdW-DF2_prefactor_over_the_top_at_300_°C_per_s": "2.9e+11", "log10_rate_constant_per_s": {"rev-vdW-DF2": [10.4, 10.5, 10.6], "r²SCAN+rVV10": [10.4, 10.5, 10.6], "optB88-vdW": [10.5, 10.6, 10.7], "RPBE": [9.7, 10.0, 10.1], "range": [0.8, 0.6, 0.6], "range_without_RPBE": [0.1, 0.1, 0.1]}}, "backward": {"rev-vdW-DF2_zero_point_change_to_the_top_eV": 0.03, "rev-vdW-DF2_prefactor_over_the_top_at_300_°C_per_s": "5.0e+12", "log10_rate_constant_per_s": {"rev-vdW-DF2": [-11.2, -7.1, -4.1], "r²SCAN+rVV10": [-12.8, -8.3, -5.2], "optB88-vdW": [-11.7, -7.5, -4.5], "RPBE": [-9.8, -5.9, -3.1], "range": [3.0, 2.4, 2.1], "range_without_RPBE": [1.6, 1.2, 1.1]}}, "from_the_gas": {"about": "Of an ideal gas that is trapped at every collision, and then either leaves or takes this step, on 15 sites a nm². It assumes a free way to where the path begins, which may be a ready hole in the layer, so the real chance may be orders of magnitude lower.", "collisions_per_site_and_s_at_10_Pa": [14000.0, 13000.0, 12000.0], "log10_chance_per_collision_if_the_way_in_is_free": {"rev-vdW-DF2": [0.0, -0.2, -0.6], "r²SCAN+rVV10": [0.0, 0.0, 0.0], "optB88-vdW": [0.0, 0.0, -0.2], "RPBE": [-6.5, -6.1, -5.8], "range": [6.5, 6.1, 5.8], "range_without_RPBE": [0.0, 0.2, 0.6]}}}, "in_rev-vdW-DF2": {"apart": {"H2O2*": "O to 1 Rh", "OH*": "O to 2 Rh"}, "along_the_path": {"before": {"eV_against_the_top_on_the_structures_mesh": -0.02, "parting_O1–O3_Å": 1.48, "bonded": "O to 1 Rh"}, "top": {"eV_against_the_top_on_the_structures_mesh": 0.0, "parting_O1–O3_Å": 1.48, "bonded": "O to 1 Rh"}, "after": {"eV_against_the_top_on_the_structures_mesh": -1.76, "parting_O1–O3_Å": 2.64, "bonded": "O to 1 Rh (×2)"}}, "at_the_top": {"bonds_to_the_slab_Å": {"O1–Rh(s)": [2.19]}, "own_bonds_Å": {"O1–H2": 0.99, "O1–O3": 1.48, "O3–H4": 1.0}, "bader_charge_e": 0.04, "bader_charges_e": {"O1": -0.57, "H2": 0.58, "O3": -0.54, "H4": 0.58}, "work_function_eV": {"the_layer_alone": 5.45, "with_it": 5.5}, "wavenumbers_cm-1": "51 160 171 205 281 598 633 766 1217 1458 3127 3338", "to_the_nearest_spectators_Å": ["H4–Cl(l) 2.06", "H2–Cl(l) 2.34", "H2–Cl(l) 3.27"], "structure_Å": "O1 0.00 0.00 2.18; H2 0.77 0.62 2.32; O3 0.63 -1.23 2.71; H4 -0.21 -1.79 2.77; Rh(s) -0.23 -0.11 0.00; Cl(l) -2.04 -2.59 2.29; Cl(l) 3.04 1.07 2.01; Cl(l) 0.99 3.84 1.83"}}, "notes": ["On the clean face, the saddle's mode hardly changes the reacting O–O distance, so it's mainly another motion, such as a turn, a slide or an approach to the slab."], "doubts": ["The barrier to getting through the layer from the gas has no estimate here, and may be what limits this step.", "Some of these results are doubtful; see the notes after them."], "notes_on_the_results": {"doubts": ["In rev-vdW-DF2 2 of 5 starts of H2O2* didn't stay as they were. The lowest of those became 2 OH*, 1.69 eV below the given state, which may be short-lived.", "In rev-vdW-DF2 1 of 3 starts of H2O2* on the clean face didn't stay as they were. The lowest of those became 2 OH*, 2.79 eV below the given state, which may be short-lived.", "On a rigid slab the saddle has no imaginary mode, so its lowest one is left out of the rates."]}, "run_times": ["a search for a fragment's layers with the learned potential PET-MAD (80 atoms): 1,320 s on 16 vCPUs (AMD EPYC).", "anneals by molecular dynamics, and relaxations with a learned potential, and not DFT (70 atoms): 82 s on one shared H100.", "relaxations with a learned potential, and not DFT (70 atoms): 1 s on one shared H100.", "rev-vdW-DF2 relaxation of a slab in our DFT code, 4 runs (70 atoms): 43 to 54 s each on 16 vCPUs (AMD EPYC).", "rev-vdW-DF2 single point on a slab in our DFT code, with a search for lower electronic states, 3 runs (70 to 74 atoms): 22 to 593 s each on 16 vCPUs (AMD EPYC, Intel Xeon).", "a search for a fragment's poses with the learned potential PET-MAD (68 atoms): 229 s on 16 vCPUs (AMD EPYC).", "a search for a step's saddles with the learned potential PET-MAD, 2 runs (68 to 74 atoms): 931 to 1,271 s each on 16 vCPUs (AMD EPYC, Intel Xeon).", "a search for a fragment's poses among spectators with the learned potential PET-MAD (74 atoms): 529 s on 16 vCPUs (Intel Xeon).", "rev-vdW-DF2 search for a saddle and its ends in our DFT code, with the learned potential PET-MAD choosing the steps (74 atoms): 1,476 s on 16 vCPUs (Intel Xeon).", "r²SCAN+rVV10 single point on a slab in our DFT code, with a search for lower electronic states, 2 runs (70 to 74 atoms): 106 to 136 s each on 16 vCPUs (AMD EPYC).", "optB88-vdW single point on a slab in our DFT code, with a search for lower electronic states, 2 runs (70 to 74 atoms): 40 to 41 s each on 16 vCPUs (AMD EPYC).", "RPBE single point on a slab in our DFT code, with a search for lower electronic states, 2 runs (70 to 74 atoms): 27 to 108 s each on 16 vCPUs (AMD EPYC, Intel Xeon).", "rev-vdW-DF2 force constants of an adsorbate by finite differences in our DFT code (74 atoms): 312 s on 16 vCPUs (Intel Xeon)."]}